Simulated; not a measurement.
{"formula": "VPd5Zn4", "space_group": "P4/mmm", "property": "plasma frequency and Fermi velocity", "method": {"name": "r²SCAN", "program": "The DFT code and BoltzTraP2 26.3.1", "known_error": "In our tests on 28 metals, its plasma frequencies missed the measured ones by 13% in the median and were mostly too high, most of all in the magnets Fe and FeSn, at 1.7 and 2.6 times the measured."}, "notes": ["BoltzTraP2 interpolated the bands from 2373 irreducible k-points. The sums over the Fermi surface are at 300 K, without spin–orbit coupling, averaged over magnetic domains. The plasma frequency is Drude's, unscreened. All electrons are taken to have one mean free path λ, which isn't calculated. Correlations that make electrons heavier are left out.", "These are the figures of the magnetic order that is given, and can change much with that order.", "The remaining notes are on the crystal's structure and ground state.", "r²SCAN can give a metal moments that are too large, or that the real one lacks, and can choose the wrong order."], "values": {"plasma_frequency_eV": 3.74, "rms_fermi_velocity_1e5_m_per_s": 4.95, "resistivity_times_mean_free_path_1e-16_ohm_m2": 18.7, "lowest_plasma_frequency_eV": 3.36, "highest_plasma_frequency_eV": 3.92, "resistivity_times_mean_free_path_along_best_axis_1e-16_ohm_m2": 16.9, "resistivity_times_mean_free_path_along_worst_axis_1e-16_ohm_m2": 23.6}, "structure": {"cell": {"a": 2.853, "c": 17.281}, "sites": [["V", "1a", 0, 0, 0], ["Pd", "1d", 0.5, 0.5, 0.5], ["Pd", "2h", 0.5, 0.5, 0.1068], ["Pd", "2h", 0.5, 0.5, 0.3033], ["Zn", "2g", 0, 0, 0.2052], ["Zn", "2g", 0, 0, 0.4017]], "relaxed_in": "r²SCAN", "starting_structure": "a calculated one from the Alexandria database"}, "ground_state": {"method": "r²SCAN", "program": "dft", "energy_above_hull_meV_per_atom": 8, "magnetic_order": "antiferromagnetic"}, "notes_on_the_results": {"notes": ["The plasma frequency is 3.92 eV in the ab plane and 3.36 along c, with a root mean square of 3.74. On their own k-mesh, these sums have 0.31 states per eV and atom at the Fermi level.", "The resistivity times λ is 16.9 × 10⁻¹⁶ Ω m² in the ab plane and 23.6 along c, with a harmonic mean of 18.7."]}, "run_times": {"this_property": ["r²SCAN single point with band energies, 19 runs (20 atoms, 576 k-points, spin-polarised): from 68 s (bands at 66 k-points) to 2.7 min (bands at 320 k-points) on 16 vCPUs (AMD EPYC), summing to 39 min.", "BoltzTraP2, band interpolation and Boltzmann transport, 5 runs (20 atoms): from 4 s (26 bands, 66 irreducible k-points) to 36 s (28 bands, 2,373 irreducible k-points) on 4 vCPUs (Intel Xeon), summing to 67 s.", "Together these used 11 vCPU-hours."]}}